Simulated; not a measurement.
{"material": "amorphous C₅₀N₂₅Si₂₅ at 3.194 g/cm³", "family": "covalent amorphous films", "design": {"base": "C", "second": "N", "second_percent": 25, "third": "Si", "third_percent": 25, "fourth": null, "fourth_percent": 0, "packing": 103}, "nominal_atomic_percent": {"C": 50.0, "N": 25.0, "Si": 25.0}, "method": "One cell of this glass, which learned potentials quenched from the melt and DFT then relaxed. One cell's values scatter about the glass's. Springs hindered gas molecules from forming while it was hot, and where there is Si they also hinder any O from bonding to C or H. The density is an input. So fast a quench leaves far more dangling bonds than a real film has, and the composition may really crystallise or unmix. VASP then calculated the cells in r²SCAN+rVV10 at one k-point, without spin. A cell counts as relaxed if no force is over 0.15 eV/Å. A learned potential proposes how the ions follow a strain or a field, and directions in which it slides are pinned. That can leave one cell's modulus a fifth too high. The moduli are Voigt's averages, an upper bound. Neighbours are counted within 0.4 Å of the sum of their covalent radii but not across four-membered rings, and their means are over the atoms other than hydrogen. The mean bond length averages each kind of bond's median, and leaves out bonds to hydrogen. The formation energy is from the elements' crystals and molecules, whose runs had their own cutoff and k-meshes, with no correction. The electrons' responses are plain r²SCAN's. The spectrum is of independent electrons on a finer mesh, with the empty bands raised by HSE06's shift. The index is at 633 nm, from ε∞ in a finite field, with that spectrum's dispersion. A defect's absorption can pull a cell's index below √ε∞.", "check_against_measurements": {"summary": "Against measurements on deposited films, at their measured densities, this method's mean error, and its root-mean-square error in a change, were: Young's modulus 15% high and 31% (9 cases, and 4 with no value); index 31% high and 76% (10 cases, and 7 with no value); dielectric constant κ 4% low and 23% (13 cases, and 1 with no value). Over amorphous materials of all sorts, they were 1% high and 2% for 50 bond lengths, and 1% high and 13% for 53 coordination numbers. The index did no better than predicting no change. No formation energy or thermal conductivity was compared.", "properties": {"Young's modulus": {"bar": "missed, with an error in a change of 31%, against a bar of 22% and 143% for predicting no change", "least_change_taken_as_resolved": "37%"}, "dielectric constant κ": {"bar": "missed, with an error in a change of 23%, against a bar of 15% and 40% for predicting no change", "least_change_taken_as_resolved": "27%"}, "mean bond length": {"bar": "missed, with an error in a change of 2.7% among films, against a bar of 2% and 22% for predicting no change", "least_change_taken_as_resolved": "4%"}, "mean coordination number": {"bar": "missed, with an error in a change of 13% (15% among films), against a bar of 10% and 69% for predicting no change", "least_change_taken_as_resolved": "17%"}}, "failed": {"refractive index": "an error in a change of 76%, against a bar of 3.5% and 18% for predicting no change"}}, "caution": "Some of these results are doubtful; see the notes after them.", "atoms_in_the_cell": {"C": 48, "N": 24, "Si": 24}, "density_g_per_cm3": 3.194, "youngs_modulus_gpa": 360.43, "mean_coordination": 3.5, "mean_bond_length_angstrom": 1.645, "formation_energy_ev_per_atom": -0.08, "pressure_gpa": 11.98, "bulk_modulus_gpa": 253.194, "shear_modulus_gpa": 142.717, "hse06_gap_between_levels_at_gamma_ev": 0.597, "failures": ["It gave no response to a field. Its ε∞ was very uneven or far too large, as a level in the gap can make it, and is left out."], "structure_from_the_learned_potential": {"cubic_cell_side_angstrom": 9.379, "positions_angstrom": {"C": [[1.555, 7.256, 0.548], [8.208, 2.457, 0.781], [8.977, 8.635, 0.616], [1.299, 0.396, 3.37], [0.77, 2.639, 8.661], [4.453, 5.368, 1.144], [0.357, 1.484, 3.821], [8.71, 6.254, 2.389], [1.839, 4.764, 1.832], [9.029, 5.788, 4.742], [1.299, 9.167, 2.157], [8.406, 8.043, 4.222], [6.85, 4.927, 4.39], [5.396, 4.65, 1.853], [0.133, 7.202, 4.86], [5.879, 7.873, 4.358], [1.972, 7.964, 1.65], [9.308, 3.329, 0.103], [8.319, 7.49, 2.74], [7.56, 5.966, 4.85], [3.909, 7.101, 9.131], [1.601, 7.37, 4.596], [5.204, 9.052, 4.608], [0.274, 4.488, 1.07], [9.291, 5.208, 3.29], [3.997, 9.073, 3.721], [1.336, 5.454, 3.02], [6.332, 6.687, 0.444], [0.331, 0.357, 1.313], [3.022, 5.699, 1.378], [7.875, 8.257, 1.57], [2.923, 7.063, 2.395], [9.24, 1.636, 1.544], [5.176, 7.076, 3.43], [2.016, 6.529, 3.461], [0.153, 7.222, 0.203], [4.925, 6.385, 0.29], [6.714, 4.53, 1.361], [6.753, 7.899, 0.718], [0.34, 2.499, 2.64], [7.283, 5.507, 0.42], [4.068, 7.731, 3.028], [8.978, 3.89, 2.424], [2.63, 6.32, 0.049], [7.571, 3.457, 1.878], [7.16, 7.434, 4.946], [8.801, 5.88, 0.949], [7.365, 1.378, 0.113]], "N": [[4.213, 4.628, 7.602], [6.861, 3.617, 7.305], [5.559, 9.222, 7.471], [4.732, 2.281, 6.102], [4.386, 4.872, 4.97], [2.993, 1.985, 1.542], [7.383, 1.205, 5.766], [4.93, 2.448, 3.418], [3.811, 7.318, 6.483], [4.793, 2.375, 8.824], [0.108, 3.193, 6.077], [6.168, 6.319, 7.175], [5.135, 0.504, 1.263], [7.188, 3.581, 4.553], [8.813, 5.625, 7.435], [1.875, 5.323, 6.648], [2.104, 3.096, 8.457], [1.392, 8.0, 7.317], [2.008, 0.844, 5.882], [8.164, 8.448, 7.477], [2.492, 3.011, 4.257], [7.105, 1.006, 3.12], [0.458, 1.338, 8.139], [3.043, 0.39, 8.418]], "Si": [[4.685, 5.812, 6.453], [2.184, 6.948, 6.236], [2.343, 9.106, 4.587], [3.199, 1.944, 9.213], [1.258, 2.239, 5.183], [6.797, 0.284, 1.624], [6.624, 2.614, 3.235], [6.778, 7.863, 6.785], [4.02, 8.396, 7.9], [8.48, 0.321, 8.595], [4.187, 1.173, 2.486], [8.213, 0.534, 4.309], [5.324, 5.309, 3.561], [9.318, 7.228, 7.779], [7.769, 2.871, 6.014], [1.67, 0.318, 7.44], [4.112, 3.169, 4.759], [5.161, 3.251, 7.457], [2.103, 3.055, 2.532], [5.697, 0.988, 9.066], [0.311, 4.879, 6.184], [7.257, 5.178, 7.918], [5.654, 0.851, 5.913], [2.594, 4.777, 8.12]]}}, "structure_relaxed_by_dft": {"cubic_cell_side_angstrom": 9.379, "positions_angstrom": {"C": [[1.55, 7.251, 0.57], [8.215, 2.473, 0.787], [8.982, 8.632, 0.624], [1.271, 0.39, 3.381], [0.772, 2.643, 8.661], [4.459, 5.375, 1.146], [0.345, 1.498, 3.817], [8.676, 6.246, 2.396], [1.841, 4.768, 1.825], [9.03, 5.777, 4.739], [1.289, 9.17, 2.169], [8.384, 8.044, 4.206], [6.841, 4.933, 4.397], [5.387, 4.632, 1.855], [0.135, 7.201, 4.747], [5.878, 7.873, 4.347], [1.957, 7.964, 1.675], [9.32, 3.339, 0.106], [8.297, 7.491, 2.732], [7.557, 5.961, 4.852], [3.926, 7.097, 9.12], [1.584, 7.358, 4.604], [5.202, 9.052, 4.595], [0.293, 4.496, 1.085], [9.289, 5.202, 3.298], [3.998, 9.074, 3.721], [1.35, 5.437, 3.041], [6.352, 6.681, 0.394], [0.342, 0.38, 1.299], [3.029, 5.725, 1.403], [7.871, 8.268, 1.559], [2.913, 7.068, 2.411], [9.256, 1.654, 1.535], [5.167, 7.078, 3.423], [2.031, 6.495, 3.484], [0.149, 7.221, 0.239], [4.946, 6.388, 0.279], [6.716, 4.524, 1.374], [6.767, 7.909, 0.626], [0.35, 2.512, 2.649], [7.291, 5.501, 0.409], [4.055, 7.738, 3.035], [8.984, 3.888, 2.439], [2.639, 6.329, 0.064], [7.586, 3.46, 1.888], [7.16, 7.436, 4.94], [8.796, 5.879, 0.955], [7.372, 1.402, 0.1]], "N": [[4.218, 4.628, 7.606], [6.855, 3.615, 7.298], [5.568, 9.215, 7.447], [4.721, 2.282, 6.104], [4.359, 4.882, 4.973], [3.003, 1.974, 1.542], [7.378, 1.212, 5.766], [4.925, 2.447, 3.432], [3.805, 7.325, 6.483], [4.784, 2.353, 8.815], [0.108, 3.193, 6.083], [6.164, 6.316, 7.16], [5.155, 0.506, 1.274], [7.201, 3.579, 4.554], [8.802, 5.65, 7.418], [1.883, 5.314, 6.672], [2.113, 3.082, 8.447], [1.363, 7.991, 7.31], [1.986, 0.826, 5.881], [8.175, 8.46, 7.453], [2.494, 2.992, 4.254], [7.094, 1.02, 3.127], [0.467, 1.34, 8.146], [3.047, 0.369, 8.411]], "Si": [[4.682, 5.81, 6.448], [2.185, 6.938, 6.252], [2.333, 9.094, 4.588], [3.196, 1.921, 9.212], [1.25, 2.237, 5.182], [6.824, 0.295, 1.624], [6.62, 2.63, 3.237], [6.782, 7.859, 6.785], [4.033, 8.389, 7.897], [8.476, 0.316, 8.601], [4.203, 1.174, 2.487], [8.201, 0.545, 4.307], [5.314, 5.304, 3.558], [9.305, 7.229, 7.833], [7.768, 2.875, 6.01], [1.665, 0.309, 7.443], [4.106, 3.177, 4.762], [5.157, 3.249, 7.465], [2.104, 3.047, 2.525], [5.715, 0.984, 9.07], [0.323, 4.878, 6.196], [7.255, 5.176, 7.921], [5.654, 0.862, 5.898], [2.606, 4.772, 8.152]]}}, "notes_on_the_results": {"known_limit": "A later test found that the cells of amorphous C₅₀N₂₅Si₂₅ at 3.194 g/cm³ (a packing of 103) have partly unmixed. On average, C is 76% of the atoms in a cell's richer half and 19% in the other, where a random mix would give about 58% and 42%. The means over the cells may therefore depend on their size, and needn't be a uniform film's. "}, "run_times": ["melt and quenches on learned NEPs in LAMMPS, and an anneal on PET-MAD-S 1.6, 6 runs (96 atoms): 2,769 to 3,360 s each on 4 vCPUs (Intel Xeon).", "r²SCAN+rVV10 relaxation in VASP, 5 runs (96 atoms): 214 to 599 s each on 16 vCPUs (AMD EPYC, Intel Xeon).", "r²SCAN response to a field in VASP (96 atoms): 1,631 s on 16 vCPUs (AMD EPYC).", "r²SCAN+rVV10 force constants in VASP (96 atoms): 420 s on 16 vCPUs (AMD EPYC).", "r²SCAN+rVV10 elastic constants in VASP, 5 runs (96 atoms): 344 to 931 s each on 16 vCPUs (AMD EPYC, Intel Xeon).", "HSE06 levels in VASP, 3 runs (96 atoms): 81 to 379 s each on 16 vCPUs (AMD EPYC, Intel Xeon).", "r²SCAN optical spectrum in VASP, 3 runs (96 atoms): 154 to 528 s each on 16 vCPUs (AMD EPYC, Intel Xeon).", "r²SCAN response to a field in VASP, with no result, 2 runs: 41 to 1,516 s each on 16 vCPUs (AMD EPYC, Intel Xeon)."]}